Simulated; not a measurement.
{"formula": "Rb2HgTeSe", "space_group": "P2_1/m", "property": "electric field gradients and quadrupole couplings", "method": {"name": "r²SCAN+rVV10", "program": "dft", "known_error": "These runs use's own PAW data, which differ from the ground state's."}, "notes": ["The gradients are for atoms at rest. Vzz is the tensor's principal value of largest size. A coupling is the size of eQVzz/h, for the isotope's tabulated quadrupole moment Q (Stone, IAEA, INDC(NDS)-0833, 2021). A site's number counts its element's sites in the structure's order.", "Spin–orbit coupling is left out, which can move the gradients at and beside Hg and Te. In our tests it moved some heavy elements' by next to nothing, and Bi's in Bi₂Se₃ by over half.", "We haven't compared a gradient at Hg with measurement, so the known error doesn't cover it.", "The remaining notes are on the crystal's structure and ground state.", "Without spin–orbit coupling, a narrow gap in r²SCAN+rVV10 of a compound of Sb, Te, Hg or Tl can be too wide as well as too narrow."], "caution": "Some of these results are doubtful; see the notes after them.", "structure": {"cell": {"a": 8.347, "b": 4.656, "c": 10.636, "beta": 106.53}, "sites": [["Rb", "2e", 0.18, 0.25, 0.4023], ["Rb", "2e", 0.227, 0.25, 0.9651], ["Hg", "2e", 0.5082, 0.25, 0.7379], ["Te", "2e", 0.6939, 0.25, 0.3024], ["Se", "2e", 0.8214, 0.25, 0.8205]], "relaxed_in": "r²SCAN+rVV10", "starting_structure": "a calculated one from the Alexandria database"}, "values": {"sites": {"Rb1": {"Vzz_1e21_V_per_m2": 5.31, "asymmetry": 0.16, "isotope": "87Rb", "quadrupole_coupling_size_MHz": 17.1, "highest_NQR_line_MHz": 8.6}, "Rb2": {"Vzz_1e21_V_per_m2": 3.91, "asymmetry": 0.36, "isotope": "87Rb", "quadrupole_coupling_size_MHz": 12.6, "highest_NQR_line_MHz": 6.45}, "Hg": {"Vzz_1e21_V_per_m2": 55.0, "asymmetry": 0.45, "Vzz_axis": "along c", "isotope": "201Hg", "quadrupole_coupling_size_MHz": 514, "highest_NQR_line_MHz": 266}, "Te": {"Vzz_1e21_V_per_m2": 31.5, "asymmetry": 0.96}, "Se": {"Vzz_1e21_V_per_m2": 35.2, "asymmetry": 0.32}}}, "ground_state": {"method": "r²SCAN+rVV10", "program": "dft", "energy_above_hull_meV_per_atom": 33, "magnetic_order": "none"}, "notes_on_the_results": {"notes": ["Where the asymmetry is near 1, Vzz's sign and axis say little."]}, "run_times": {"this_property": ["r²SCAN+rVV10 single point with electric field gradients (10 atoms, 96 k-points): 29 s on 4 vCPUs (Intel Xeon)."]}}